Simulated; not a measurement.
{"formula": "K2Ni2HfSe4", "space_group": "P-1", "property": "relaxed structure and formation energy", "method": {"name": "r²SCAN", "program": "dft", "known_error": "On compounds other than oxides and halides in our tests, it missed measured formation enthalpies by 0.06 eV per atom and volumes by 1.6% on average. Its competing phases and elements may have used any of our builds. Put on one zero, their energies agreed within 0.13 meV per atom in nine of ten, but about one magnetic run in fifty ended in another state."}, "notes": ["A learned potential took the relaxation's first steps, and DFT finished it. No distortion of lower symmetry was looked for, except any that an order of spins or orbitals brings, so the crystal may be unstable against one.", "The values with spin–orbit coupling rest on a further run, with no atom moved and the spins started along c. All the others leave it out.", "The hull is built from a list of measured and predicted phases of these elements, in the same method. Most of those were relaxed by a learned potential and then loosely by DFT, which in a few left the potential's cell as it was.", "In our tests the cohesive energies of 22 transition metals missed by 0.4 eV per atom on average, and a compound carries its elements' errors in proportion.", "A label such as Se1 counts that element's sites, in the structure's order.", "Our list of phases has no other structure of this formula, so none was compared.", "Its gap is called direct or indirect in the zone of the magnetic cell, which is twice as large as the crystal's primitive cell and folds its bands.", "r²SCAN's large moments can open a gap in a chalcogenide or pnictide of Fe, Co or Ni that is really a metal, as FeSe is, though a real gap may also be over twice as wide.", "r²SCAN can choose the wrong magnetic order, or give one to a crystal that really has none."], "caution": "Some of these results are doubtful; see the notes after them.", "values": {"formation_energy_eV_per_atom": -1.09, "energy_above_hull_meV_per_atom": 43, "cohesive_energy_eV_per_atom": 4.14, "band_gap_eV": 0.18, "gap_is_direct": true, "least_direct_gap_eV": 0.18, "density_g_per_cm3": 5.59, "volume_Å3_per_atom": 22.76, "magnetic_order": "antiferromagnetic", "kind_of_order_is_decided_in_this_method": true, "net_moment_μB_per_formula_unit": 0.0, "formation_energy_with_spin_orbit_eV_per_atom": -1.088, "band_gap_with_spin_orbit_eV": 0.18, "dimensions_of_bonding": 3, "is_polar": false, "nearest_neighbours_Å": {"Ni–Ni": 2.37, "Ni–Se": 2.37, "Hf–Se": 2.68, "K–Se": 3.23}, "neighbours": {"K": "7 Se at 3.23 to 3.42 Å", "Ni": "2 Ni at 2.37 and 2.78 Å and 4 Se at 2.37 to 2.48 Å [NiSe₄ tetrahedron, angles 101 to 122°]", "Hf": "6 Se (2 at 2.68, 2 at 2.70 and 2 at 2.71 Å) [HfSe₆ octahedron]", "Se1": "3 Ni (1 at 2.37, 1 at 2.45 and 1 at 2.48 Å), 1 Hf at 2.70 Å and 3 K (1 at 3.23, 1 at 3.27 and 1 at 3.36 Å)", "Se2": "1 Ni at 2.47 Å, 2 Hf at 2.68 and 2.71 Å and 4 K (1 at 3.28, 1 at 3.32 and 2 at 3.42 Å)"}, "shortest_distances_of_other_pairs_Å": {"Ni–Hf": 3.29, "K–Ni": 3.56, "K–K": 3.65, "Hf–Hf": 3.86}, "lowest_mixture_of_other_formulas": [{"formula": "K2HfSe3", "space_group": "C2/m", "share_of_atoms": 0.333, "formation_energy_eV_per_atom": -1.571, "structure_is_from": "OQMD"}, {"formula": "KNiHfSe3", "space_group": "P-1", "share_of_atoms": 0.333, "formation_energy_eV_per_atom": -1.268, "structure_is_from": "Alexandria"}, {"formula": "K2Ni3Se4", "space_group": "Fddd", "share_of_atoms": 0.25, "formation_energy_eV_per_atom": -0.746, "structure_is_from": "the Materials Project"}, {"formula": "Ni", "share_of_atoms": 0.083}], "energy_above_that_mixture_meV_per_atom": 43}, "structure": {"cell": {"a": 3.864, "b": 7.459, "c": 7.798, "alpha": 108.54, "beta": 90.53, "gamma": 104.99}, "sites": [["K", "2i", 0.1388, 0.2674, 0.5612], ["Ni", "2i", 0.3456, 0.6196, 0.0063], ["Hf", "1a", 0, 0, 0], ["Se", "2i", 0.1758, 0.3903, 0.1822], ["Se", "2i", 0.4779, 0.957, 0.2249]], "relaxed_in": "r²SCAN", "before_relaxation": {"source": "a calculated one from the Alexandria database", "space_group": "C2/m", "cell": {"a": 14.187, "b": 3.838, "c": 7.906, "beta": 107.89}, "sites": [["K", "4i", 0.1346, 0, 0.5607], ["Ni", "4i", 0.3185, 0, 0.0083], ["Hf", "2a", 0, 0, 0], ["Se", "4i", 0.1981, 0, 0.1743], ["Se", "4i", 0.4817, 0, 0.2294]]}}, "notes_on_the_results": {"notes": ["The crystal's relaxation began in space group C2/m with 9 atoms in the primitive cell, and didn't keep that symmetry.", "Through its 4 Se, Ni shares edges with 2 Ni and 2 Hf, and corners with 2 Ni (Ni–Se–Ni 106°) and 1 Hf. Through its 6 Se, Hf shares edges with 4 Ni and 2 Hf, and corners with 2 Ni. That count leaves out K.", "The formation energy is relative to bcc K, ferromagnetic fcc Ni, hcp Hf and trigonal Se.", "Against the structure on which the magnetic orders were first compared, the lowest one's relaxation shifts atoms by up to 0.14 Å.", "Spin–orbit coupling changes the gap by at most a third, and on average narrows the direct gaps by under a third of the least one, so the bands are taken not to be inverted by it. Its band edges weren't searched for again with spin–orbit coupling, so its gap with that may be too wide."]}, "run_times": {"relaxation_and_ground_state": ["The learned potential PET-OMat, first guess at the structure, which DFT may not use (9 atoms): 14 s on 4 vCPUs (Intel Xeon).", "r²SCAN single point, 2 runs (9 atoms): 24 s (60 k-points, spin-polarised) and 29 s (225 k-points, light settings) on 4 vCPUs (Intel Xeon).", "r²SCAN single point, 19 runs (spin-polarised): from 16 s (9 atoms, 240 k-points, light settings) to 8.7 min (36 atoms, 72 k-points, light settings) on 16 vCPUs, summing to 23 min.", "r²SCAN relaxation, 3 runs (spin-polarised, 6 steps): from 36 s (9 atoms, 200 k-points) to 3.2 min (18 atoms, 120 k-points) on 16 vCPUs (Intel Xeon), summing to 5.8 min.", "r²SCAN single point (18 atoms, 120 k-points, spin-polarised, light settings): 17 min on 16 vCPUs (Intel Xeon).", "r²SCAN single point (18 atoms, 120 k-points, spin-polarised, light settings): 16 min on 32 vCPUs (Intel Xeon).", "r²SCAN single point with band energies, 3 runs (18 atoms, spin-polarised): from 34 s (36 k-points, bands at 13 k-points) to 2.2 min (120 k-points, bands at 178 k-points) on 16 vCPUs (Intel Xeon), summing to 4.3 min.", "r²SCAN+SOC single point with band energies (18 atoms, 36 k-points, bands at 13 k-points): 1.9 min on 16 vCPUs (Intel Xeon).", "Together these used 22 vCPU-hours."]}}